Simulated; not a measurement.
{"formula": "MnCu5Zn8", "space_group": "C2", "property": "orbital make-up of the electronic states", "method": {"name": "r²SCAN, with Löwdin's projections of the states", "program": "our DFT code", "known_error": "In our tests on 61 crystals, our DFT code and VASP agreed within 0.05 eV on a centre and 1 point on a share nine times in ten, but another choice of orbitals often changes a share by 10 to 60% of itself, and typically moves a centre by 0.1 eV, or by 0.3 for an early metal's d and 0.7 for a metal's p."}, "notes": ["Our DFT code projects the states on free atoms' orbitals, made orthogonal by Löwdin's method, and our own script averages over energy, so counts and shares are approximate.", "A shell's centre is the mean energy of the middle 80% of its filled states, over all its element's atoms, and its marks are the means around their 10% and 90% points. Its count includes its share of the bonds, so a formally empty shell has one too.", "In our tests against measurement (in arXiv:1505.05245 and arXiv:2007.11150), r²SCAN put the d states of Zn and Cd 1.6 to 3.2 eV too high.", "Energies are from the Fermi level, and states are counted down to −12 eV, or −17 for Zn 3d. A shell may have gaps between its marks, so its centre is a mean and needn't be a level. Weight in a distant band can pull a mark far out, and the centre too.", "Densities of states are of both spins, and are converged to about 5%, except beside narrow peaks and in dips. Those at the Fermi level are averaged over about 0.1 eV, so beside a steep edge they take in its tail.", "The remaining notes are on the crystal's structure and ground state.", "r²SCAN can give a metal moments that are too large, or that the real one lacks, and can choose the wrong order."], "caution": "Some of these results are doubtful; see the notes after them.", "values": {"filled_shells": {"Mn 3d": {"electrons_per_atom": 5.6, "centre_eV": -3.41, "lower_mark_eV": -4.8, "upper_mark_eV": -1.6}, "Cu 3d": {"electrons_per_atom": 9.8, "centre_eV": -3.25, "lower_mark_eV": -4.4, "upper_mark_eV": -2.3}, "Zn 3d": {"electrons_per_atom": 10.0, "centre_eV": -7.66, "lower_mark_eV": -8.3, "upper_mark_eV": -7.1}}, "states_at_the_fermi_level_per_eV_per_atom": 0.24, "mean_states_per_eV_per_atom_in_ranges_from_the_fermi_level": {"−1.5 to 0 eV": 0.34, "−0.3 to 0 eV": 0.27, "0 to 0.3 eV": 0.22, "0 to 1.5 eV": 0.26}, "shares_at_the_fermi_level_percent": {"Mn 3d": 16, "Cu 3d": 9, "Zn 3d": 1, "the rest": 74}, "states_at_the_fermi_level_per_eV_per_atom_of_its_element": {"Mn 3d": 0.52, "Cu 3d": 0.062, "Zn 3d": 0.005}}, "structure": {"cell": {"a": 11.043, "b": 6.496, "c": 6.412, "beta": 124.75}, "sites": [["Mn", "2a", 0, 0, 0], ["Cu", "2b", 0, 0.2986, 0.5], ["Cu", "4c", 0.0428, 0.6607, 0.7573], ["Cu", "4c", 0.0958, 0.3389, 0.2421], ["Zn", "4c", 0.1147, 0.9514, 0.504], ["Zn", "4c", 0.1818, 0.6969, 0.2281], ["Zn", "4c", 0.1963, 0.3343, 0.9833], ["Zn", "4c", 0.211, 0.5622, 0.641]], "relaxed_in": "r²SCAN", "starting_structure": "a calculated one from the Alexandria database"}, "ground_state": {"method": "r²SCAN", "program": "our DFT code", "energy_above_hull_meV_per_atom": 79, "magnetic_order": "ferromagnetic"}, "notes_on_the_results": {"notes": ["Within 1.5 eV of the Fermi level the density of states, per eV and atom and averaged over about 0.1 eV, is highest (0.40) at the lower end of that range. Within 1.5 eV of the Fermi level it is lowest (0.22) at +0.25 eV.", "The rest of the states lies in shells that aren't named, such as most elements' outer s, or in no orbital, as between the atoms. At the Fermi level it is so large that the named shells are a poor description. Most metals' empty p shells aren't projected on, so their neighbours' counts and shares take in part of that weight."]}, "run_times": {"this_property": ["Our DFT code, r²SCAN single point with density of states, 2 runs (14 atoms, 13×13×13 k-mesh for the density of states, spin-polarised): 4.4 min (7×7×7 k-mesh) and 9.7 min (10×10×10 k-mesh) on 16 vCPUs."]}}